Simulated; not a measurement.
{"formula": "Mn2Fe3Nb(PO4)6", "space_group": "R3", "property": "orbital make-up of the electronic states", "method": {"name": "r²SCAN+U (U = 1.7 eV on Mn and 2.5 eV on Fe), with Löwdin's projections of the states", "program": "our DFT code", "known_error": "In our tests on eleven compounds of Cr to Ni, VASP's U, which acts on other orbitals than our DFT code's, gave the d states 1 to 9 points more of the valence edge, in one made the lowest empty state another band's, and moved the d states' centre up by up to 0.4 eV and the anion's p down by up to 0.6 in the five where those were compared, while another choice of orbitals often changes a share by 10 to 60% of itself."}, "notes": ["Our DFT code projects the states on free atoms' orbitals, made orthogonal by Löwdin's method, and our own script averages over energy, so counts and shares are approximate.", "A shell's centre is the mean energy of the middle 80% of its filled states, over all its element's atoms, and its marks are the means around their 10% and 90% points. Its count includes its share of the bonds, so a formally empty shell has one too.", "What a shell has below the lowest energy that is counted, as in the 2s bands of N, O and F, is left out, so its count can be short.", "Energies are from the valence-band top, and states are counted down to −12 eV. A shell may have gaps between its marks, so its centre is a mean and needn't be a level. Weight in a distant band can pull a mark far out, and the centre too.", "The U lowers the filled states of the shell that it acts on and raises the empty ones, so these figures depend on its size.", "The shares of the highest filled and the lowest empty state are means over any states that are degenerate with them. Those within 0.3 eV can differ, since a flatter band nearby can outweigh that state.", "The rest of the states lies in shells that aren't named, such as most elements' outer s, or in no orbital, as between the atoms. Most metals' empty p shells aren't projected on, so their neighbours' counts and shares take in part of that weight.", "The remaining notes are on the crystal's structure and ground state.", "In our tests on oxides, the gap in r²SCAN with a U missed measured ones by 0.5 eV on average, and was about as often too wide as too narrow.", "r²SCAN+U can choose the wrong magnetic order, or give one to a crystal that really has none."], "values": {"filled_shells": {"Mn 3d": {"electrons_per_atom": 5.1, "centre_eV": -2.07, "lower_mark_eV": -4.4, "upper_mark_eV": -0.3}, "Fe 3d": {"electrons_per_atom": 5.6, "centre_eV": -6.05, "lower_mark_eV": -8.0, "upper_mark_eV": -2.2}, "Nb 4d": {"electrons_per_atom": 2.5, "centre_eV": -5.43, "lower_mark_eV": -8.9, "upper_mark_eV": -2.1}, "P 3p": {"electrons_per_atom": 1.0, "centre_eV": -5.62, "lower_mark_eV": -7.5, "upper_mark_eV": -2.7}, "O 2p": {"electrons_per_atom": 5.1, "centre_eV": -3.44, "lower_mark_eV": -7.4, "upper_mark_eV": -1.0}}, "shares_within_0.3_eV_of_the_valence_band_top_percent": {"Mn 3d": 47, "O 2p": 46, "Fe 3d": 2, "P 3p": 1, "the rest": 4}, "shares_within_0.3_eV_of_the_conduction_band_bottom_percent": {"Fe 3d": 84, "O 2p": 8, "Nb 4d": 4, "P 3p": 1, "the rest": 2}, "shares_of_the_highest_filled_state_percent": {"O 2p": 51, "Mn 3d": 44, "Fe 3d": 1, "the rest": 4}, "shares_of_the_lowest_empty_state_percent": {"Fe 3d": 69, "Nb 4d": 19, "O 2p": 7, "P 3p": 1, "the rest": 5}, "other_spins_edge_below_the_valence_band_top_eV": 0.33, "other_spins_edge_above_the_conduction_band_bottom_eV": 0.18, "top_and_bottom_have_opposite_spins": false}, "structure": {"cell": {"a": 8.616, "c": 21.07}, "sites": [["Mn", "3a", 0, 0, -0.0003], ["Mn", "3a", 0, 0, 0.4959], ["Fe", "3a", 0, 0, 0.1423], ["Fe", "3a", 0, 0, 0.3503], ["Fe", "3a", 0, 0, 0.6398], ["Nb", "3a", 0, 0, 0.8508], ["P", "9b", 0.0035, 0.7105, 0.2457], ["P", "9b", 0.0362, 0.369, 0.4093], ["O", "9b", 0.0073, 0.1917, 0.8026], ["O", "9b", 0.0116, 0.8307, 0.9154], ["O", "9b", 0.0249, 0.1877, 0.4189], ["O", "9b", 0.1394, 0.6729, 0.9729], ["O", "9b", 0.1378, 0.4693, 0.351], ["O", "9b", 0.1427, 0.6751, 0.8525], ["O", "9b", 0.166, 0.4839, 0.7403], ["O", "9b", 0.1695, 0.6893, 0.24]], "relaxed_in": "r²SCAN+U (U = 1.7 eV on Mn and 2.5 eV on Fe)", "starting_structure": "a calculated one from the Materials Project"}, "ground_state": {"method": "r²SCAN+U", "program": "our DFT code", "energy_above_hull_meV_per_atom": 7, "magnetic_order": "ferrimagnetic"}, "run_times": {"this_property": ["Our DFT code, r²SCAN+U single point with density of states (36 atoms, 4×4×4 k-mesh, 8×8×8 k-mesh for the density of states, spin-polarised): 5.0 min on 16 vCPUs (AMD EPYC)."]}}